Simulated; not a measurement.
{"formula": "RbSrPuCl6", "space_group": "P-31c", "property": "band gap", "method": {"name": "HSE06, without phonons or spin–orbit coupling", "program": "dft", "known_error": "We have no test on such magnets, and in our tests on four magnetic dioxides of actinides HSE06 missed the measured gap by 0.3 eV on average."}, "notes": ["The least direct gap is taken within one spin.", "Spin–orbit coupling, which is left out, splits a partly filled f shell, and may change this gap markedly.", "The remaining notes are on the crystal's structure and ground state.", "A partly filled 5f shell has several states in r²SCAN, and a calculation can end in one that is up to 0.1 eV per atom above the lowest, with another gap and another ranking of the magnetic orders.", "r²SCAN puts the filled 5f levels of plutonium too high and the empty ones too low, so the real gap may be much wider than r²SCAN's, as it was by 1.5 to 2 eV in our tests of three dioxides.", "r²SCAN+rVV10 can choose the wrong magnetic order, or give one to a crystal that really has none."], "caution": "The crystal's structure or ground state is in some doubt; see the notes after the results.", "values": {"band_gap_eV": 3.7, "gap_type": "indirect, but nearly direct", "valence_top_at": "Γ", "conduction_bottom_at": "M", "least_direct_gap_eV": 3.72, "least_direct_gap_at": "M", "band_gap_with_spin_orbit_eV": null}, "structure": {"cell": {"a": 7.451, "c": 12.915}, "sites": [["Rb", "2b", 0, 0, 0], ["Sr", "2c", "1/3", "2/3", 0.25], ["Pu", "2d", "2/3", "1/3", 0.25], ["Cl", "12i", 0.0158, 0.3779, 0.6324]], "relaxed_in": "r²SCAN+rVV10", "starting_structure": "a calculated one from the Alexandria database"}, "ground_state": {"method": "r²SCAN+rVV10", "program": "dft", "energy_above_hull_meV_per_atom": 77, "band_gap_eV": 1.13, "band_gap_with_spin_orbit_eV": 0.98, "magnetic_order": "ferromagnetic", "kind_of_order_is_decided_in_this_method": false}, "notes_on_the_results": {"notes": ["Both edges belong to the majority spin.", "HSE06 with spin–orbit coupling isn't set up here for magnets. The change that the coupling makes in r²SCAN+rVV10 would leave a gap of 3.55 eV, but what it does to this partly filled shell there needn't hold in HSE06.", "The remaining notes are on the crystal's structure and ground state.", "The ground state's moments on plutonium are the spins alone, without the orbital moments that spin–orbit coupling brings. The real moments on plutonium, and their order, may be quite different, or they may vanish.", "The magnetic order is undecided, since the lowest states are too close to rank with confidence. The spins lie 7.4 Å or more apart and hardly couple, so they would be paramagnetic at all but the lowest temperatures.", "A distortion to a lower symmetry strains the crystal by up to 0.4% and shifts atoms by up to 0.03 Å, which is averaged out in the structure that is given."]}, "run_times": {"this_property": ["HSE06 single point with band energies, 2 runs (18 atoms, 18 k-points, bands at 4 k-points, spin-polarised): 6.6 to 9.2 min each on 32 vCPUs (Intel Xeon).", "PBEsol+U single point, 2 runs (18 atoms, 4 k-points, spin-polarised): 24 to 43 s each on 4 vCPUs (Intel Xeon).", "PBEsol+U search for the lowest filling of the orbitals (18 atoms, 4 k-points, spin-polarised, light settings): 2.1 min on 4 vCPUs (Intel Xeon).", "Together these used 8.7 vCPU-hours."]}}